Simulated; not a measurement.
{"formula": "HfMnSi", "space_group": "I4/mmm", "property": "magnetic ground state among collinear orders", "method": {"name": "r²SCAN", "program": "dft", "known_error": "On metals of V to Ni other than oxides and halides in our tests, it told rightly whether a magnet has a net moment or is an antiferromagnet in 82 of 96, made strong magnets' net moments 14% too large on average, and gave moments to 13 of 22 that have no magnetic order. Its competing phases and elements may have used any of our builds. Put on one zero, their energies agreed within 0.13 meV per atom in nine of ten, but about one magnetic run in fifty ended in another state."}, "notes": ["The moments are spins alone, and a site's is that within a sphere whose radius is about 0.4 of its atom's shortest bond.", "The values with spin–orbit coupling rest on a further run, with no atom moved and the spins started along c. All the others leave it out.", "Plain r²SCAN's moments in the antiferromagnetic metals that we tested were about right where the measured ones are large, but 1 to 2 μB too high where those are about 2 μB or less. Plain r²SCAN also gives moments, small or large, to many metals that have no magnetic order."], "caution": "Some of these results are doubtful; see the notes after them.", "structure": {"cell": {"a": 3.691, "c": 13.582}, "sites": [["Hf", "4e", 0, 0, 0.1736], ["Mn", "4c", 0, 0.5, 0], ["Si", "4e", 0, 0, 0.38]], "relaxed_in": "r²SCAN", "starting_structure": "a calculated one from the Alexandria database"}, "values": {"magnetic_order": "antiferromagnetic", "kind_of_order_is_decided_in_this_method": true, "net_moment_μB_per_formula_unit": 0.0, "site_moments_μB": {"Hf": [0.09, -0.09], "Mn": [2.49, -2.49], "Si": [0.07, -0.07]}, "with_spin_orbit": {"sizes_of_spin_moments_μB": {"Mn": 2.5}}, "without_it_on_the_same_k_points": {"sizes_of_spin_moments_μB": {"Mn": 2.5}}, "list_of_orders": [{"order": "the ground state's order (spins opposed in none of the Mn–Mn pairs at 2.61 Å and all at 6.77 Å)", "energy_meV_per_magnetic_atom": -8.8}, {"order": "spins opposed in none of the Mn–Mn pairs at 2.61 Å and half at 6.77 Å", "energy_meV_per_magnetic_atom": -7.3}, {"order": "parallel spins", "energy_meV_per_magnetic_atom": 0}, {"order": "spins opposed in all of the Mn–Mn pairs at 2.61 Å and all at 6.77 Å", "energy_meV_per_magnetic_atom": 40}]}, "ground_state": {"method": "r²SCAN", "program": "dft", "energy_above_hull_meV_per_atom": 61}, "notes_on_the_results": {"notes": ["By their coarse meshes of k-points, the list's energies can be several meV off.", "The crystal lies 61 meV per atom above another structure of this formula, one from the Materials Project in space group Pnma.", "Spins are parallel out to 5.84 Å, and opposed in all of the Mn–Mn pairs at 6.79 Å and in all at 7.28 Å. The spins form alternating (001) layers, 6.8 Å apart.", "This is the lowest state found from 15 collinear starts. The list's distances and energies, per Mn, are from rougher runs with fewer k-points, on the structure relaxed from parallel spins. With the two compared states relaxed and with the full k-points, this state lies 9.7 meV per Mn below parallel spins. The list leaves out further states, from +52 up."]}}